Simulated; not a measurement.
{"formula": "ZrTi2Ni2Pd2As4", "space_group": "Pm", "property": "relaxed structure and formation energy", "method": {"name": "r²SCAN", "program": "dft", "known_error": "On compounds other than oxides and halides in our tests, it missed measured formation enthalpies by 0.06 eV per atom and volumes by 1.6% on average. Its competing phases and elements may have used any of our builds. Put on one zero, their energies agreed within 0.13 meV per atom in nine of ten, but about one magnetic run in fifty ended in another state."}, "notes": ["A learned potential took the relaxation's first steps, and DFT finished it. No distortion of lower symmetry was looked for, except any that an order of spins or orbitals brings, so the crystal may be unstable against one.", "The hull is built from a list of measured and predicted phases of these elements, in the same method. Most of those were relaxed by a learned potential and then loosely by DFT, which in a few left the potential's cell as it was.", "In our tests the cohesive energies of 22 transition metals missed by 0.4 eV per atom on average, and a compound carries its elements' errors in proportion.", "A label such as Ti1 counts that element's sites, in the structure's order.", "The formation energy is relative to ω-Zr (lower in r²SCAN than its usual form), ω-Ti (lower in r²SCAN than its usual form), ferromagnetic fcc Ni, fcc Pd (ferromagnetic in r²SCAN, unlike the real metal; the moments lower that metal by about 10 meV per Pd atom) and black As (not its usual form).", "Our list of phases has no other structure of this formula, so none was compared."], "caution": "Some of these results are doubtful; see the notes after them.", "values": {"formation_energy_eV_per_atom": -0.805, "energy_above_hull_meV_per_atom": 12, "cohesive_energy_eV_per_atom": 4.81, "band_gap_eV": 0.0, "states_at_fermi_level_per_eV_per_atom": 0.17, "unenhanced_sommerfeld_coefficient_mJ_per_K2_per_mol_of_atoms": 0.41, "density_g_per_cm3": 7.65, "volume_Å3_per_atom": 16.12, "magnetic_order": "none", "dimensions_of_bonding": 3, "is_polar": true, "nearest_neighbours_Å": {"Ni–As": 2.32, "Ti–As": 2.49, "Pd–As": 2.5, "Zr–As": 2.68}, "neighbours": {"Zr": "5 As (2 at 2.68, 1 at 2.79 and 2 at 2.84 Å), 3 Ni (1 at 2.73 and 2 at 2.85 Å), 3 Pd (2 at 2.93 and 1 at 3.10 Å) and 2 Ti at 3.46 Å [1 more As at 3.47 Å]", "Ti1": "5 As (2 at 2.65, 1 at 2.78 and 2 at 2.82 Å), 3 Ni (1 at 2.66 and 2 at 2.79 Å), 3 Pd (2 at 2.88 and 1 at 3.19 Å), 2 Ti at 3.24 and 3.37 Å and 2 Zr at 3.46 Å [1 more As at 3.49 Å]", "Ti2": "5 As (1 at 2.49, 2 at 2.63 and 2 at 2.70 Å), 3 Pd (2 at 2.89 and 1 at 2.91 Å), 3 Ni (1 at 3.06 and 2 at 3.11 Å) and 2 Ti at 3.24 and 3.37 Å", "Ni1": "4 As (1 at 2.32, 2 at 2.40 and 1 at 2.41 Å), 2 Ni at 2.58 Å, 1 Zr at 2.73 Å and 4 Ti (2 at 2.79 and 2 at 3.11 Å) [NiAs₄ tetrahedron, angles 105 to 115°]", "Ni2": "4 As (2 at 2.34, 1 at 2.42 and 1 at 2.47 Å), 2 Ni at 2.58 Å, 2 Ti at 2.66 and 3.06 Å and 2 Zr at 2.85 Å [NiAs₄ tetrahedron, angles 102 to 115°]", "Pd1": "4 As (2 at 2.50, 1 at 2.52 and 1 at 2.69 Å), 2 Pd at 2.86 Å, 4 Ti (2 at 2.88 and 2 at 2.89 Å) and 1 Zr at 3.10 Å", "Pd2": "4 As (1 at 2.50, 1 at 2.56 and 2 at 2.57 Å), 2 Pd at 2.86 Å, 2 Ti at 2.91 and 3.19 Å and 2 Zr at 2.93 Å", "As1": "3 Ni (2 at 2.34 and 1 at 2.41 Å), 1 Pd at 2.52 Å and 4 Ti (2 at 2.63 and 2 at 2.82 Å)", "As2": "1 Ni at 2.32 Å, 3 Pd (2 at 2.57 and 1 at 2.69 Å), 4 Ti (2 at 2.65 and 2 at 2.70 Å) and 1 Zr at 2.79 Å", "As3": "1 Ni at 2.42 Å, 3 Pd (2 at 2.50 and 1 at 2.56 Å), 2 Zr at 2.68 Å and 1 Ti at 2.78 Å", "As4": "3 Ni (2 at 2.40 and 1 at 2.47 Å), 1 Ti at 2.49 Å, 1 Pd at 2.50 Å and 2 Zr at 2.84 Å"}, "shortest_distances_of_other_pairs_Å": {"Zr–Zr": 3.81}, "lowest_mixture_of_other_formulas": [{"formula": "Ti3Ni4As4", "space_group": "Pm", "share_of_atoms": 0.333, "formation_energy_eV_per_atom": -0.76, "structure_is_from": "OQMD"}, {"formula": "Zr3Pd4As4", "space_group": "Pm", "share_of_atoms": 0.333, "formation_energy_eV_per_atom": -0.934, "structure_is_from": "OQMD"}, {"formula": "Ti3Ni2Pd2As4", "space_group": "Pm", "share_of_atoms": 0.333, "formation_energy_eV_per_atom": -0.757, "structure_is_from": "OQMD"}], "energy_above_that_mixture_meV_per_atom": 12}, "structure": {"cell": {"a": 6.373, "b": 3.807, "c": 7.311, "beta": 90.73}, "sites": [["Zr", "1a", 0, 0, 0], ["Ti", "1b", 0.0741, 0.5, 0.6115], ["Ti", "1b", 0.5619, 0.5, 0.4904], ["Ni", "1a", 0.9181, 0, 0.3658], ["Ni", "1b", 0.1602, 0.5, 0.2568], ["Pd", "1a", 0.3809, 0, 0.7406], ["Pd", "1b", 0.6798, 0.5, 0.8756], ["As", "1a", 0.2942, 0, 0.4028], ["As", "1a", 0.792, 0, 0.6622], ["As", "1b", 0.2879, 0.5, 0.946], ["As", "1b", 0.7752, 0.5, 0.208]], "relaxed_in": "r²SCAN", "before_relaxation": {"source": "a calculated one from the Open Quantum Materials Database", "space_group": "Pm", "cell": {"a": 6.375, "b": 3.84, "c": 7.395, "beta": 90.64}, "sites": [["Zr", "1a", 0, 0, 0], ["Ti", "1b", 0.0738, 0.5, 0.6155], ["Ti", "1b", 0.5613, 0.5, 0.4924], ["Ni", "1a", 0.911, 0, 0.3656], ["Ni", "1b", 0.1598, 0.5, 0.2583], ["Pd", "1a", 0.3811, 0, 0.7429], ["Pd", "1b", 0.6817, 0.5, 0.8751], ["As", "1a", 0.2923, 0, 0.406], ["As", "1a", 0.7914, 0, 0.6633], ["As", "1b", 0.2908, 0.5, 0.9487], ["As", "1b", 0.7695, 0.5, 0.207]]}}, "notes_on_the_results": {"notes": ["The states at the Fermi level are averaged over about 0.1 eV. Its bands overlap so little that this average may be what gives it most of them, so they and the Sommerfeld coefficient are only rough.", "Through its 5 As, Zr shares edges with 2 Zr, 2 Ti, 3 Ni and 3 Pd, and corners with 4 Ti, 3 Ni and 5 Pd. Through its 5 As, Ti1 shares edges with 2 Zr, 4 Ti, 3 Ni and 3 Pd, and corners with 4 Ti (Ti–As–Ti 133 to 144°), 3 Ni and 5 Pd. Through its 5 As, Ti2 shares edges with 4 Ti, 3 Ni and 3 Pd, and corners with 4 Zr, 4 Ti (Ti–As–Ti 133 to 144°), 5 Ni and 3 Pd. Through its 4 As, Ni1 shares edges with 1 Zr, 4 Ti and 2 Ni, and corners with 3 Zr, 2 Ti, 2 Ni (Ni–As–Ni 105°) and 6 Pd. Through its 4 As, Ni2 shares edges with 2 Zr, 2 Ti and 2 Ni, and corners with 6 Ti, 2 Ni (Ni–As–Ni 109°) and 6 Pd. Through its 4 As, Pd1 shares edges with 1 Zr, 4 Ti and 2 Pd, and corners with 3 Zr, 2 Ti, 6 Ni and 2 Pd (Pd–As–Pd 99°). Through its 4 As, Pd2 shares edges with 2 Zr, 2 Ti and 2 Pd, and corners with 2 Zr, 6 Ti, 6 Ni and 2 Pd (Pd–As–Pd 96°).", "No lower state came from starting with parallel or opposed spins.", "It has no gap, as the valence and conduction bands overlap, by at least 0.17 eV.", "Its bands, in r²SCAN, touch or overlap only slightly, and that functional can close a real gap."]}, "run_times": {"relaxation_and_ground_state": ["The learned potential PET-OMat, first guess at the structure, which DFT may not use (11 atoms): 15 s on 4 vCPUs (AMD EPYC).", "r²SCAN single point, 4 runs (11 atoms): from 22 s to 28 s (both of those: 192 k-points, light settings) on 4 vCPUs (AMD EPYC), summing to 1.8 min.", "r²SCAN single point, 9 runs: from 14 s (11 atoms, 192 k-points, spin-polarised, light settings) to 36 s (22 atoms, 96 k-points, spin-polarised, light settings) on 16 vCPUs (AMD EPYC), summing to 3.8 min.", "r²SCAN relaxation (11 atoms, 210 k-points, 6 steps): 28 s on 16 vCPUs (AMD EPYC).", "r²SCAN single point with band energies, 3 runs (11 atoms, 240 k-points): from 18 s (bands at 30 k-points) to 64 s (bands at 1,148 k-points) on 16 vCPUs (AMD EPYC), summing to 1.9 min.", "r²SCAN single point with band energies (11 atoms, 240 k-points, bands at 20 k-points): 48 s on 4 vCPUs (AMD EPYC).", "Together these used 1.8 vCPU-hours."]}}